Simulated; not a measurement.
{"formula": "CsBiF6", "space_group": "R-3", "property": "point defect", "of": {"defect": "Zr on Bi's site"}, "method": {"name": "HSE06 supercell at one k-point, with the atoms held where r²SCAN left them after a search in PBEsol, and corrected for its size", "program": "VASP 6.6.1, with our DFT code for the band gap and the permittivities, and pydefect 0.10.1 for the correction"}, "notes": ["Charges from +1 to −1 were calculated, in a supercell of 48 atoms whose images lie 9.6 Å apart. There, at one mean-value k-point, away from Γ, VASP relaxed twelve defect structures with PBEsol, and then, with r²SCAN, the best at each charge that the defect held. A relaxation stops, often at its first step in the second functional, once it is predicted to gain under 4 meV more in the first or 8 meV in the second, and that gain is counted. One that runs out of steps may have up to 50 meV left. The size correction (after Kumagai and Oba) uses a static permittivity of 5.0 to 5.3 by axis.", "VASP then ran HSE06 on three of the defect's structures and on the perfect cell, with the atoms held. Those are the states that were stable in r²SCAN or might become so, with any other spin that lay lowest in PBEsol but that neither of the two could hold, and the hybrid hasn't tested any other charge. The valence-band top is the perfect cell's highest level, moved by r²SCAN's step from its k-point to the true top, and the gap of 5.4 eV is HSE06's by our DFT code. These values leave out spin–orbit coupling, which widens the ground state's gap by 0.02 eV.", "This Zr has no valence electron left to give once the defect's charge is −1, so at +1 the further holes are on the host's atoms. Only the nearest neighbours are listed, so longer bonds may be left out.", "The remaining notes are on the crystal's structure and ground state.", "The gap of a halide in r²SCAN is typically 25 to 35% too narrow, by our tests."], "caution": "Some of these results are doubtful; see the notes after them.", "values": {"host_band_gap_eV": 5.4, "stable_charges": [1, 0, -1], "transition_levels": [{"charges": "+1/0", "above_valence_band_eV": 1.61, "below_conduction_band_eV": 3.79}, {"charges": "0/-1", "above_valence_band_eV": 2.71, "below_conduction_band_eV": 2.68}]}, "structure": {"cell": {"a": 7.975, "c": 8.173}, "sites": [["Cs", "3a", 0, 0, 0], ["Bi", "3b", 0, 0, 0.5], ["F", "18f", 0.0503, 0.2229, 0.6456]], "relaxed_in": "r²SCAN", "starting_structure": "a measured one from the Crystallography Open Database"}, "ground_state": {"method": "r²SCAN", "program": "our DFT code", "energy_above_hull_meV_per_atom": 0, "magnetic_order": "none"}, "notes_on_the_results": {"notes": ["As the Fermi level rises through the gap, the defect's charge goes from +1 to 0, then −1. (+1/0) lies 1.61 eV above the valence-band top and 3.79 eV below the conduction-band bottom. (0/−1) lies 2.71 eV above the valence-band top and 2.68 eV below the conduction-band bottom.", "Counting from the valence-band top, the study from r²SCAN's energies, in the same gap, has (+1/0) at 1.37 eV; (0/−1) at 2.78 eV.", "At a charge of −1, it has 6 F at 2.03 Å, where Bi had 6 F at 2.01 Å. At a charge of 0, with one unpaired electron and 98% of the atoms' spin on two F, it has 6 F at 1.94 to 2.18 Å, where Bi had 6 F at 2.01 Å, and lies 0.4 Å off the site. At a charge of +1, it has 5 F at 1.92 to 2.23 Å, where Bi had 6 F at 2.01 Å (of which 2 F are now 3.22 to 3.27 Å away), and lies 1.2 Å off the site, and one F atom has moved 1.3 Å off its site, and two F have formed a bond of 1.44 Å.", "At a charge of +1, HSE06 leaves a force of 1.6 eV/Å, net of any in the perfect cell, on an atom, so that state might gain up to some tenths of an eV by relaxing.", "At a charge of +1 at least one starting structure didn't settle, or rearranged the whole cell, and is left out. Where Zr has a partly filled d or f shell, its levels are less sure, since its structures and spins come from semilocal functionals, and a hybrid too can misplace such a shell.", "In the study in r²SCAN, the last hole at a charge of +1 is bound hardly more deeply, if at all, than one that traps itself in the perfect crystal, which gains 1.51 eV with its self-interaction avoided. So it may belong or pass to the host, and that charge may not be stable. In such a compound of Bi, HSE06's gap may be too wide as well as too narrow, and the levels' depths err with it."], "on_the_method": {"known_error": "Only two deep acceptors' levels were checked, which were 0.06 and 0.13 eV deeper than measured."}}, "run_times": {"this_property": ["Our DFT code, r²SCAN single point (8 atoms, 81 k-points): 3 s on 4 vCPUs (AMD EPYC 9R45).", "Our DFT code, HSE06 single point with band energies (8 atoms, 54 k-points, bands at 1 k-point): 17 s on 16 vCPUs (Intel Xeon).", "Our DFT code, r²SCAN single point with band energies (8 atoms, 128 k-points, bands at 4 k-points): 7 s on 4 vCPUs (Intel Xeon).", "Our DFT code, r²SCAN DFPT Γ-point phonons, permittivity and Born charges with their ground state (8 atoms, 81 k-points, further k-points of its own for the field's response): 14 s on 16 vCPUs (AMD EPYC).", "pydefect, finite-size charge corrections, 13 runs: 2 to 3 s each on 4 vCPUs, summing to 29 s.", "Its runs, timed or not, include those on the perfect crystal, and the semilocal search for the defect's structures."]}}